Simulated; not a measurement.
{"material": "Y₀.₅Bi₀.₅Al₀.₂₅In₀.₇₅O₃/Ba₀.₅Sr₀.₅TiO₃ on Ba₀.₅Sr₀.₅TiO₃(001)", "family": "junctions of perovskite oxides", "design": {"substrate": "Ba0.5Sr0.5TiO3", "face": "001", "first": "Y0.5Bi0.5Al0.25In0.75O3", "second": "Ba0.5Sr0.5TiO3"}, "junction": "Y₀.₅Bi₀.₅Al₀.₂₅In₀.₇₅O₃/Ba₀.₅Sr₀.₅TiO₃ on Ba₀.₅Sr₀.₅TiO₃(001)", "structure": "perovskite", "substrate": "Ba₀.₅Sr₀.₅TiO₃", "face": "(001)", "method": {"program": "dft", "version": "0.2.0 for most permittivities and relaxations of superlattices", "settings": "PAW at 520 eV. Each layer is relaxed in r²SCAN as a strained bulk crystal. Its band edges are those of a dielectric-dependent hybrid, which is PBE0 with its share of exact exchange set once to the inverse of the layer's electronic permittivity in r²SCAN. r²SCAN adds the shifts from a finer k-mesh and from spin–orbit coupling. The potentials at the atoms of an r²SCAN superlattice line up the two layers, whose middles are held while the interfaces relax, and the barriers are the mean of its two interfaces'."}, "check_against_measurements": {"summary": "The barrier for holes was compared with five measured junctions (Schafranek et al., 2011; Treske et al., 2015; Baniecki et al., 2017; Kim et al., 2019; Hoffmann et al., 2026), which are too few for a verdict. Two of the five are photoemission values that their authors think 0.3 and 0.4 eV too small, and two more junctions were left out since laboratories disagree. Its mean error was 0.58 eV in a value, more than the measured values' mean size of 0.34 eV, and 0.43 eV in a change between two junctions, which beats predicting no change (0.73 eV) only through one of the five. Two barriers calculated as 1.1 eV were measured as 0.16 and 0.30 eV, and one calculated as −0.54 eV as 0.15 eV. HSE06, which hadn't been chosen beforehand, did better on the same five, with 0.37 eV in a value and 0.16 eV in a change. The barrier for electrons did worse than predicting no change, with a mean error of 1.2 eV on six junctions, whose values were derived from valence offsets and gaps, or from tunnelling fits that their authors call underestimates (Kim et al., 2017 and 2019; Cho et al., 2021). Alloys and the gaps are unchecked.", "properties": {"barrier for holes": {"bar": "missed, with too few cases, an error in a change of 0.43 eV, against a bar of 0.35 and 0.73 for predicting no change, and an error in a value of 0.58 eV, against a bar of 0.17", "least_change_taken_as_resolved": "0.75 eV"}}, "failed": {"barrier for electrons": "an error in a change of 0.83 eV, against a bar of 0.13 and 0.27 for predicting no change"}}, "warnings": "An alloy is one small ordered cell, the interfaces are undoped, and the atoms don't vibrate. Whether a layer could be grown, or would relax its strain, separate or take another structure, is untested. Each bulk layer keeps a centre of inversion, so a ferroelectric is calculated unpolarised. The superlattice's free planes can polarise. In five junctions with a titanate, barring their moves in the plane changed the r²SCAN line-up by up to 0.05 eV. Relaxed in the DFT code's r²SCAN, eleven alloys' lattice constants lay from 0.1% below to 0.8% above the interpolated ones, so an alloy's strains can be out by that much. Two B cations in equal amounts are in rock-salt order, whose gap may be far from a random alloy's. The layers share an AO plane at one interface and a BO₂ plane at the other, and the barriers are the mean of the two. Those planes leave no charge even where the cations' valences differ, so any electron gas is left out.", "definitions": "The barrier for electrons is the second layer's conduction edge less the first's, and that for holes is the first's valence edge less the second's. Of the four methods, the last is the result, and the only one that the check against measurements speaks of. The substrate only sets the lattice in the plane. Strain is positive under tension, against a lattice that in an alloy is interpolated linearly between calculated ones.", "barriers_from_the_first_layer_into_the_second_eV": {"r²SCAN": {"electrons": -2.023, "holes": 0.667}, "HSE06": {"electrons": -1.816, "holes": 0.83}, "dielectric-dependent hybrid": {"electrons": -1.936, "holes": 0.621}, "that hybrid with spin–orbit coupling": {"electrons": -1.418, "holes": 0.609}}, "calculated_alignment": "staggered (type II)", "layers": [{"material": "Y₀.₅Bi₀.₅Al₀.₂₅In₀.₇₅O₃", "is_an_ordered_model_of_an_alloy": true, "strains_along_the_cell_vectors_in_the_plane_percent": [-0.68, -0.68], "principal_strains_in_the_plane_percent": [-0.68, -0.68], "strain_along_the_growth_percent": 1.53, "mean_bonds_A": {"In–O": 2.161, "Al–O": 1.957}, "mean_B_O_B_angles_degrees": {"in the plane": 141.3, "across the plane": 140.9}, "electronic_permittivity_r2scan": 4.93, "share_of_exact_exchange": 0.203, "orbitals_of_the_edges_r2scan": {"valence": {"O 2s": 0.005, "O 2p": 0.814, "Y 4d": 0.014, "Bi 6s": 0.149, "Bi 6p": 0.006}, "conduction": {"O 2s": 0.171, "O 2p": 0.215, "In 5s": 0.102, "In 5p": 0.04, "Al 3p": 0.027, "Y 4s": 0.006, "Y 5s": 0.028, "Y 4d": 0.02, "Bi 6p": 0.384}}, "gap_eV": {"r²SCAN": 3.57, "HSE06": 4.261, "dielectric-dependent hybrid": 4.616, "that hybrid with spin–orbit coupling": 4.095}, "structure_before_relaxing_A": {"symbols": ["O", "O", "O", "O", "O", "O", "O", "O", "O", "O", "O", "O", "In", "In", "In", "Al", "Y", "Bi", "Y", "Bi"], "cell": [[5.586, 0.0, 0.0], [0.0, 5.586, 0.0], [0.0, 0.0, 7.986421]], "positions": [[1.25685, 1.53615, -0.199649], [4.04985, 1.25685, 0.199649], [1.53615, 4.32915, -0.199649], [4.32915, 4.04985, 0.199649], [0.279316, 0.0, 1.996605], [2.513684, 2.793, 1.996605], [1.25685, 1.53615, 4.19286], [4.04985, 1.25685, 3.793562], [1.53615, 4.32915, 4.19286], [4.32915, 4.04985, 3.793562], [-0.279316, 0.0, 5.989816], [3.072316, 2.793, 5.989816], [0.0, 0.0, 0.0], [2.793, 2.793, 0.0], [0.0, 0.0, 3.993211], [2.793, 2.793, 3.993211], [2.793, 0.0, 1.996605], [0.0, 2.793, 1.996605], [2.793, 0.0, 5.989816], [0.0, 2.793, 5.989816]]}, "structure_after_relaxing_A": {"symbols": ["O", "O", "O", "O", "O", "O", "O", "O", "O", "O", "O", "O", "In", "In", "In", "Al", "Y", "Bi", "Y", "Bi"], "cell": [[5.586, 0.0, 0.0], [0.0, 5.586, 0.0], [0.089162, 0.095383, 8.07548]], "positions": [[1.186305, 1.777592, 7.440248], [3.812937, 1.04781, 0.560258], [1.862225, 4.633574, 7.515222], [4.488857, 3.903791, 0.635232], [0.747449, 0.185906, 2.037708], [2.186737, 3.09479, 2.17651], [1.282739, 1.786172, 4.517434], [3.786108, 1.202734, 3.601166], [1.889054, 4.47865, 4.474314], [4.392423, 3.895211, 3.558046], [4.927713, -0.090522, 6.037772], [3.488425, 2.586593, 5.89897], [-0.0, -0.0, -0.0], [2.793, 2.793, 0.0], [0.044581, 0.047692, 4.03774], [2.837581, 2.840692, 4.03774], [2.901188, -0.292013, 2.124062], [-0.07162, 2.594809, 2.102939], [2.773974, 0.387396, 5.951418], [0.160781, 3.086575, 5.972541]]}}, {"material": "Ba₀.₅Sr₀.₅TiO₃", "is_an_ordered_model_of_an_alloy": true, "strains_along_the_cell_vectors_in_the_plane_percent": [0.0, 0.0], "principal_strains_in_the_plane_percent": [-0.0, -0.0], "strain_along_the_growth_percent": -0.02, "mean_bonds_A": {"Ti–O": 1.975}, "mean_B_O_B_angles_degrees": {"in the plane": 178.2, "across the plane": 180.0}, "electronic_permittivity_r2scan": 5.85, "share_of_exact_exchange": 0.171, "orbitals_of_the_edges_r2scan": {"valence": {"O 2p": 0.999}, "conduction": {"Ti 3d": 0.999}}, "gap_eV": {"r²SCAN": 2.213, "HSE06": 3.275, "dielectric-dependent hybrid": 3.302, "that hybrid with spin–orbit coupling": 3.286}, "structure_before_relaxing_A": {"symbols": ["O", "O", "O", "O", "O", "O", "O", "O", "O", "O", "O", "O", "Ti", "Ti", "Ti", "Ti", "Ba", "Sr", "Ba", "Sr"], "cell": [[5.586, 0.0, 0.0], [0.0, 5.586, 0.0], [0.0, 0.0, 7.9]], "positions": [[1.25685, 1.53615, -0.197495], [4.04985, 1.25685, 0.197495], [1.53615, 4.32915, -0.197495], [4.32915, 4.04985, 0.197495], [0.279307, 0.0, 1.975], [2.513693, 2.793, 1.975], [1.25685, 1.53615, 4.147495], [4.04985, 1.25685, 3.752505], [1.53615, 4.32915, 4.147495], [4.32915, 4.04985, 3.752505], [-0.279307, 0.0, 5.925], [3.072307, 2.793, 5.925], [0.0, 0.0, 0.0], [2.793, 2.793, 0.0], [0.0, 0.0, 3.95], [2.793, 2.793, 3.95], [2.793, 0.0, 1.975], [0.0, 2.793, 1.975], [2.793, 0.0, 5.925], [0.0, 2.793, 5.925]]}, "structure_after_relaxing_A": {"symbols": ["O", "O", "O", "O", "O", "O", "O", "O", "O", "O", "O", "O", "Ti", "Ti", "Ti", "Ti", "Ba", "Sr", "Ba", "Sr"], "cell": [[5.586, 0.0, 0.0], [0.0, 5.586, 0.0], [0.0, 0.0, 7.898296]], "positions": [[1.375028, 1.418006, 7.898141], [4.211375, 1.418339, 0.000289], [1.374625, 4.167661, 7.898007], [4.210972, 4.167994, 0.000155], [0.000126, -0.000227, 1.974574], [2.79262, 2.793185, 1.974574], [1.375028, 1.418006, 3.949303], [4.211375, 1.418339, 3.948859], [1.374625, 4.167661, 3.949437], [4.210972, 4.167994, 3.948993], [5.585874, 0.000227, 5.923722], [2.79338, 2.792815, 5.923722], [-0.0, -0.0, 0.0], [2.793, 2.793, 0.0], [-0.0, -0.0, 3.949148], [2.793, 2.793, 3.949148], [2.792958, -7.7e-05, 1.974574], [1.8e-05, 2.792976, 1.974574], [2.793042, 7.7e-05, 5.923722], [-1.8e-05, 2.793024, 5.923722]]}}], "superlattice": {"thicknesses_A": {"Ba₀.₅Sr₀.₅TiO₃": 21.7, "Y₀.₅Bi₀.₅Al₀.₂₅In₀.₇₅O₃": 26.2}, "atoms_held": [1, 3, 6, 8, 11, 14, 17, 20, 23, 26, 29, 31, 34, 36, 39, 42, 45, 48, 51, 53, 56, 59, 63, 66, 70, 73, 76, 79, 82, 85, 89, 92, 95, 98, 102, 105, 108, 111, 115, 118], "structure_before_relaxing_A": {"symbols": ["O", "O", "O", "O", "O", "O", "O", "O", "O", "O", "O", "O", "O", "O", "O", "O", "O", "O", "O", "O", "O", "O", "O", "O", "O", "O", "O", "O", "O", "O", "O", "O", "O", "Ti", "Ti", "Ti", "Ti", "Ti", "Ti", "Ti", "Ti", "Ti", "Ti", "Ti", "Ba", "Ba", "Ba", "Sr", "Sr", "Sr", "Ba", "Ba", "Sr", "Sr", "Sr", "O", "O", "O", "O", "O", "O", "O", "O", "O", "O", "O", "O", "O", "O", "O", "O", "O", "O", "O", "O", "O", "O", "O", "O", "O", "O", "O", "O", "O", "O", "O", "O", "O", "O", "O", "O", "O", "O", "O", "In", "In", "In", "In", "In", "In", "In", "In", "In", "In", "Al", "Al", "Al", "Y", "Y", "Y", "Bi", "Bi", "Bi", "Y", "Y", "Y", "Y", "Bi", "Bi", "Bi"], "cell": [[5.586, 0.0, 0.0], [0.0, 5.586, 0.0], [0.289776, 0.309995, 47.965624]], "positions": [[1.664804, 1.728001, 47.965469], [1.375028, 1.418006, 7.898141], [1.375028, 1.418006, 15.796437], [4.211375, 1.418339, 7.898585], [4.211375, 1.418339, 15.796881], [1.664401, 4.477656, 47.965335], [1.374625, 4.167661, 7.898007], [1.374625, 4.167661, 15.796303], [4.210972, 4.167994, 7.898451], [4.210972, 4.167994, 15.796747], [5.586126, 5.585773, 1.974574], [5.586126, 5.585773, 9.87287], [5.586126, 5.585773, 17.771166], [2.79262, 2.793185, 1.974574], [2.79262, 2.793185, 9.87287], [2.79262, 2.793185, 17.771166], [1.375028, 1.418006, 3.949303], [1.375028, 1.418006, 11.847599], [1.375028, 1.418006, 19.745895], [4.211375, 1.418339, 3.948859], [4.211375, 1.418339, 11.847155], [4.211375, 1.418339, 19.745451], [1.374625, 4.167661, 3.949437], [1.374625, 4.167661, 11.847733], [1.374625, 4.167661, 19.746029], [4.210972, 4.167994, 3.948993], [4.210972, 4.167994, 11.847289], [4.210972, 4.167994, 19.745585], [5.585874, 5.586227, 5.923722], [5.585874, 5.586227, 13.822018], [2.79338, 2.792815, 5.923722], [2.79338, 2.792815, 13.822018], [2.79338, 2.792815, 21.720314], [0.0, 0.0, -0.0], [5.586, 5.586, 7.898296], [5.586, 5.586, 15.796592], [2.793, 2.793, 7.898296], [2.793, 2.793, 15.796592], [5.586, 5.586, 3.949148], [5.586, 5.586, 11.847444], [5.586, 5.586, 19.74574], [2.793, 2.793, 3.949148], [2.793, 2.793, 11.847444], [2.793, 2.793, 19.74574], [2.792958, 5.585923, 1.974574], [2.792958, 5.585923, 9.87287], [2.792958, 5.585923, 17.771166], [5.586018, 2.792976, 1.974574], [5.586018, 2.792976, 9.87287], [5.586018, 2.792976, 17.771166], [2.793042, 5.586077, 5.923722], [2.793042, 5.586077, 13.822018], [5.585982, 2.793024, 5.923722], [5.585982, 2.793024, 13.822018], [5.585982, 2.793024, 21.720314], [1.119434, 1.706055, 23.103952], [1.208596, 1.801438, 31.179432], [1.297758, 1.896821, 39.254912], [3.835228, 1.071655, 24.299442], [3.92439, 1.167038, 32.374922], [4.013552, 1.262421, 40.450402], [3.812937, 1.04781, 0.560258], [1.795354, 4.562036, 23.178926], [1.884516, 4.65742, 31.254406], [1.973678, 4.752802, 39.329886], [4.511148, 3.927636, 24.374416], [4.60031, 4.02302, 32.449896], [4.689472, 4.118402, 40.525376], [4.488857, 3.903791, 0.635232], [0.76974, 0.209752, 25.776892], [0.858902, 0.305135, 33.852372], [0.948064, 0.400518, 41.927852], [2.209028, 3.118635, 25.915694], [2.29819, 3.214018, 33.991174], [2.387352, 3.309401, 42.066654], [1.30503, 1.810018, 28.256618], [1.394192, 1.9054, 36.332098], [1.483354, 2.000784, 44.407578], [3.808399, 1.22658, 27.34035], [3.897561, 1.321962, 35.41583], [3.986723, 1.417346, 43.49131], [1.911345, 4.502496, 28.213498], [2.000507, 4.597878, 36.288978], [2.089669, 4.693261, 44.364458], [4.414714, 3.919056, 27.29723], [4.503876, 4.014439, 35.37271], [4.593038, 4.109822, 43.44819], [4.860842, 5.423941, 21.701476], [4.950004, 5.519324, 29.776956], [5.039166, 5.614707, 37.852436], [5.128328, 5.71009, 45.927916], [3.510716, 2.610439, 29.638154], [3.599878, 2.705822, 37.713634], [3.68904, 2.801205, 45.789114], [5.608291, 5.609846, 23.739184], [5.697453, 5.705229, 31.814664], [5.786615, 5.800612, 39.890144], [2.815291, 2.816846, 23.739184], [2.904453, 2.912228, 31.814664], [2.993615, 3.007611, 39.890144], [2.793, 2.793, -0.0], [5.652872, 5.657538, 27.776924], [5.742034, 5.75292, 35.852404], [5.831196, 5.848304, 43.927884], [2.859872, 2.864537, 27.776924], [2.949034, 2.95992, 35.852404], [3.038196, 3.055303, 43.927884], [2.923479, 5.317833, 25.863246], [3.012641, 5.413216, 33.938726], [3.101803, 5.508599, 42.014206], [5.536671, 2.618654, 25.842123], [5.625833, 2.714038, 33.917603], [5.714995, 2.809421, 41.993083], [2.707103, 0.315859, 21.615122], [2.796265, 0.411242, 29.690602], [2.885427, 0.506625, 37.766082], [2.974589, 0.602008, 45.841562], [0.183072, 3.11042, 29.711725], [0.272234, 3.205803, 37.787205], [0.361396, 3.301186, 45.862685]]}, "structure_after_relaxing_A": {"symbols": ["O", "O", "O", "O", "O", "O", "O", "O", "O", "O", "O", "O", "O", "O", "O", "O", "O", "O", "O", "O", "O", "O", "O", "O", "O", "O", "O", "O", "O", "O", "O", "O", "O", "Ti", "Ti", "Ti", "Ti", "Ti", "Ti", "Ti", "Ti", "Ti", "Ti", "Ti", "Ba", "Ba", "Ba", "Sr", "Sr", "Sr", "Ba", "Ba", "Sr", "Sr", "Sr", "O", "O", "O", "O", "O", "O", "O", "O", "O", "O", "O", "O", "O", "O", "O", "O", "O", "O", "O", "O", "O", "O", "O", "O", "O", "O", "O", "O", "O", "O", "O", "O", "O", "O", "O", "O", "O", "O", "O", "In", "In", "In", "In", "In", "In", "In", "In", "In", "In", "Al", "Al", "Al", "Y", "Y", "Y", "Bi", "Bi", "Bi", "Y", "Y", "Y", "Y", "Bi", "Bi", "Bi"], "cell": [[5.586, 0.0, 0.0], [0.0, 5.586, 0.0], [0.289776, 0.309995, 47.965624]], "positions": [[1.38798, 1.875571, 47.526333], [1.375028, 1.418006, 7.898141], [1.353947, 1.390215, 15.757084], [4.211375, 1.418339, 7.898585], [4.197379, 1.413177, 15.842238], [1.937315, 4.892194, 47.43926], [1.374625, 4.167661, 7.898007], [1.338927, 4.141231, 15.744785], [4.210972, 4.167994, 7.898451], [4.171047, 4.150342, 15.835294], [5.670754, 5.650409, 1.906705], [5.586126, 5.585773, 9.87287], [5.693751, 5.563584, 17.768467], [2.605986, 2.794698, 2.022491], [2.79262, 2.793185, 9.87287], [2.620319, 2.809353, 17.778417], [1.334348, 1.395351, 4.005401], [1.375028, 1.418006, 11.847599], [1.341791, 1.429613, 19.985426], [4.165718, 1.430997, 3.908069], [4.211375, 1.418339, 11.847155], [4.165819, 1.325373, 19.532909], [1.299469, 4.170904, 3.988163], [1.374625, 4.167661, 11.847733], [1.647564, 4.352145, 20.081047], [4.160455, 4.177606, 3.893305], [4.210972, 4.167994, 11.847289], [4.377518, 4.041703, 19.534612], [5.546416, 5.586245, 5.919397], [5.585874, 5.586227, 13.822018], [2.792447, 2.798638, 5.926694], [2.79338, 2.792815, 13.822018], [3.247975, 2.582371, 21.601138], [-0.083108, 0.028233, -0.08454], [5.586, 5.586, 7.898296], [5.619078, 5.625221, 15.807816], [2.793, 2.793, 7.898296], [2.799384, 2.835219, 15.813145], [5.638192, 5.557088, 3.952511], [5.586, 5.586, 11.847444], [5.514597, 5.719085, 19.781932], [2.832124, 2.765161, 3.931262], [2.793, 2.793, 11.847444], [2.901565, 2.945808, 19.79335], [2.781074, 5.557834, 1.965183], [2.792958, 5.585923, 9.87287], [2.779331, 5.609297, 17.753432], [5.598875, 2.735506, 2.084967], [5.586018, 2.792976, 9.87287], [5.59764, 2.808497, 17.68022], [2.79697, 5.579053, 5.927193], [2.793042, 5.586077, 13.822018], [5.595494, 2.780651, 5.951131], [5.585982, 2.793024, 13.822018], [5.676713, 3.023186, 21.644446], [1.273805, 1.578943, 23.106779], [1.208596, 1.801438, 31.179432], [1.318961, 1.891735, 39.239011], [3.920469, 1.070094, 24.316789], [3.92439, 1.167038, 32.374922], [4.044034, 1.285868, 40.474055], [3.958145, 1.039251, -0.037191], [1.835989, 4.531174, 23.185203], [1.884516, 4.65742, 31.254406], [1.965792, 4.73613, 39.303192], [4.565837, 3.891881, 24.30298], [4.60031, 4.02302, 32.449896], [4.686495, 4.141766, 40.549515], [4.669341, 3.871426, 0.109628], [0.803872, 0.201555, 25.800565], [0.858902, 0.305135, 33.852372], [1.005619, 0.411217, 41.902058], [2.237728, 3.119055, 25.934067], [2.29819, 3.214018, 33.991174], [2.422702, 3.320179, 42.08578], [1.330224, 1.806431, 28.26688], [1.394192, 1.9054, 36.332098], [1.568852, 1.978429, 44.449135], [3.842889, 1.239369, 27.328166], [3.897561, 1.321962, 35.41583], [4.06989, 1.436328, 43.518062], [1.938426, 4.504996, 28.222856], [2.000507, 4.597878, 36.288978], [2.161604, 4.731304, 44.358547], [4.428993, 3.926972, 27.281165], [4.503876, 4.014439, 35.37271], [4.652752, 4.13044, 43.470657], [4.987113, 5.523298, 21.629203], [4.95776, 5.518577, 29.775903], [5.039166, 5.614707, 37.852436], [5.274605, 5.677597, 45.920844], [3.527477, 2.610031, 29.639054], [3.599878, 2.705822, 37.713634], [3.666416, 2.883309, 45.74257], [5.67401, 5.600802, 23.753066], [5.697453, 5.705229, 31.814664], [5.803553, 5.807129, 39.891377], [2.800486, 2.792158, 23.810046], [2.904453, 2.912228, 31.814664], [2.998981, 3.013855, 39.901498], [2.810962, 2.865075, -0.132838], [5.677956, 5.653336, 27.786579], [5.742034, 5.75292, 35.852404], [5.930189, 5.870744, 43.904577], [2.877252, 2.86837, 27.784407], [2.949034, 2.95992, 35.852404], [3.032499, 3.0761, 43.923153], [2.952013, 5.320321, 25.866531], [3.012641, 5.413216, 33.938726], [3.155069, 5.523369, 42.049284], [5.53144, 2.603168, 25.835384], [5.625833, 2.714038, 33.917603], [5.71806, 2.825932, 42.011511], [2.691965, 0.328797, 21.674271], [2.806809, 0.411748, 29.702773], [2.885427, 0.506625, 37.766082], [3.033799, 0.639835, 45.841858], [0.19753, 3.108075, 29.714121], [0.272234, 3.205803, 37.787205], [0.285508, 3.35943, 45.97209]]}}, "run_times": ["r²SCAN relaxation of a strained layer in the DFT code, 4 runs (20 atoms): 30 to 180 s each on 16 vCPUs (Intel Xeon).", "r²SCAN bands and permittivity of a strained layer in the DFT code, 2 runs (20 atoms): 57 to 86 s each on 16 vCPUs (AMD EPYC).", "r²SCAN, HSE06, dielectric-dependent hybrid and spin–orbit levels of a strained layer in the DFT code, 2 runs (20 atoms): 173 to 388 s each on 16 vCPUs (AMD EPYC, Intel Xeon).", "r²SCAN relaxation of the superlattice (120 atoms): 389 s on 16 vCPUs (Intel Xeon)."]}